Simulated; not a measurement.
{"formula": "In2CrTe4", "space_group": "P-3m1", "property": "relaxed structure and formation energy", "method": {"name": "r²SCAN+rVV10", "program": "dft", "known_error": "On layered crystals in our tests, it missed measured formation enthalpies by 0.08 eV per atom and volumes by 1.9% on average. Its competing phases and elements may have used any of our builds. Put on one zero, their energies agreed within 0.13 meV per atom in nine of ten, but about one magnetic run in fifty ended in another state."}, "notes": ["A learned potential took the relaxation's first steps, and DFT finished it. No distortion of lower symmetry was looked for, except any that an order of spins or orbitals brings, so the crystal may be unstable against one.", "The values with spin–orbit coupling rest on a further run, with no atom moved and the spins started along c. All the others leave it out.", "The hull is built from a list of measured and predicted phases of these elements, in the same method. Most of those were relaxed by a learned potential and then loosely by DFT, which in a few left the potential's cell as it was.", "In our tests the cohesive energies of 22 transition metals missed by 0.4 eV per atom on average, and a compound carries its elements' errors in proportion.", "The states at the Fermi level are averaged over about 0.1 eV.", "A label such as Te1 counts that element's sites, in the structure's order.", "The formation energy is relative to fcc In, antiferromagnetic bcc Cr and trigonal Te.", "r²SCAN+rVV10 can give a metal moments that are too large, or that the real one lacks, and can choose the wrong order."], "caution": "Some of these results are doubtful; see the notes after them.", "values": {"formation_energy_eV_per_atom": -0.4, "energy_above_hull_meV_per_atom": 38, "cohesive_energy_eV_per_atom": 3.12, "band_gap_eV": 0.0, "states_at_fermi_level_per_eV_per_atom": 0.3, "unenhanced_sommerfeld_coefficient_mJ_per_K2_per_mol_of_atoms": 0.7, "density_g_per_cm3": 5.71, "volume_Å3_per_atom": 32.93, "magnetic_order": "ferromagnetic", "kind_of_order_is_decided_in_this_method": false, "net_moment_μB_per_formula_unit": 3.94, "formation_energy_with_spin_orbit_eV_per_atom": -0.395, "band_gap_with_spin_orbit_eV": 0.0, "states_at_fermi_level_with_spin_orbit_per_eV_per_atom": 0.32, "dimensions_of_bonding": 2, "is_polar": false, "nearest_neighbours_Å": {"In–Te": 2.77, "Cr–Te": 2.84}, "neighbours": {"In": "4 Te (1 at 2.77 and 3 at 2.84 Å) [InTe₄ tetrahedron, angles 99 to 119°]", "Cr": "6 Te at 2.84 Å [CrTe₆ octahedron, angles 82 to 98°]", "Te1": "1 In at 2.77 Å and 3 Cr at 2.84 Å", "Te2": "3 In at 2.84 Å"}, "lowest_mixture_of_other_formulas": [{"formula": "In7Te10", "space_group": "R32", "share_of_atoms": 0.405, "formation_energy_eV_per_atom": -0.424, "structure_is_from": "the Materials Project"}, {"formula": "Cr2Te3", "space_group": "P-31c", "share_of_atoms": 0.357, "formation_energy_eV_per_atom": -0.454, "structure_is_from": "the Materials Project"}, {"formula": "InTe", "space_group": "R3m", "share_of_atoms": 0.238, "formation_energy_eV_per_atom": -0.439, "structure_is_by_analogy": true}], "energy_above_that_mixture_meV_per_atom": 38}, "structure": {"cell": {"a": 4.301, "c": 14.388}, "sites": [["In", "2d", "1/3", "2/3", 0.2885], ["Cr", "1a", 0, 0, 0], ["Te", "2d", "1/3", "2/3", 0.096], ["Te", "2d", "1/3", "2/3", 0.6159]], "relaxed_in": "r²SCAN+rVV10", "before_relaxation": {"source": "a calculated one, made by putting other elements into a structure from the Materials Project or the Crystallography Open Database and relaxing it with the learned potential PET-OMat", "space_group": "P-3m1", "cell": {"a": 4.361, "c": 14.937}, "sites": [["In", "2d", "1/3", "2/3", 0.2786], ["Cr", "1a", 0, 0, 0], ["Te", "2d", "1/3", "2/3", 0.0892], ["Te", "2d", "1/3", "2/3", 0.6301]]}}, "notes_on_the_results": {"notes": ["Through its 4 Te, In shares corners with 6 In (In–Te–In 99°) and 3 Cr. Through its 6 Te, Cr shares edges with 6 Cr, and corners with 6 In.", "The strongest bonds, judged by their lengths, form layers, and the shortest contact between those is Te–Te at 4.16 Å.", "Another structure of this formula, one built by analogy with a form of MnIn₂Te₄, in space group I-4, lies 78 meV per atom above the crystal.", "The magnetic order is undecided, since the lowest states are too close to rank with confidence.", "Its electrons could fill whole bands, but these overlap the next by at least 0.91 eV."]}, "run_times": {"relaxation_and_ground_state": ["r²SCAN+rVV10 single point, 5 runs (spin-polarised): from 7 s (7 atoms, 54 k-points) to 12 s (7 atoms, 288 k-points, light settings) on 4 vCPUs, summing to 49 s.", "r²SCAN+rVV10 single point, 4 runs (spin-polarised, light settings): from 3 s (14 atoms, 144 k-points) to 4 s (28 atoms, 72 k-points) on one H100 GPU, summing to 13 s.", "r²SCAN+rVV10 relaxation (7 atoms, 225 k-points, spin-polarised, 8 steps): 44 s on 4 vCPUs (Intel Xeon 6975P-C).", "r²SCAN+rVV10 relaxation, 2 runs (spin-polarised, 4 steps): 4 s (7 atoms, 576 k-points) and 4 s (14 atoms, 288 k-points) on one H100 GPU.", "r²SCAN+rVV10 single point with band energies (7 atoms, 576 k-points, bands at 111 k-points, spin-polarised): 22 s on 16 vCPUs (Intel Xeon).", "r²SCAN+rVV10 single point with band energies (7 atoms, 576 k-points, bands at 20 k-points, spin-polarised): 21 s on 4 vCPUs (AMD EPYC 9R45).", "r²SCAN+rVV10 single point with density of states (7 atoms, 98 k-points, 784-point k-mesh for the density of states, spin-polarised): 15 s on 4 vCPUs (AMD EPYC 9R45).", "r²SCAN+rVV10+SOC single point with density of states (7 atoms, 98 k-points, 784-point k-mesh for the density of states): 6.3 min on 4 vCPUs (Intel Xeon Platinum 8488C).", "Together these used 40 vCPU-minutes and 21 s of an H100."]}}